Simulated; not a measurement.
{"formula": "CaHfBr6", "space_group": "P-31m", "property": "relaxed structure and formation energy", "method": {"name": "r²SCAN+rVV10", "program": "dft", "known_error": "On crystals of molecules or chains in our tests, it missed measured formation enthalpies by 0.07 eV per atom and volumes by 3% on average. Its competing phases and elements may have used any of our builds. Put on one zero, their energies agreed within 0.13 meV per atom in nine of ten, but about one magnetic run in fifty ended in another state."}, "notes": ["A learned potential took the relaxation's first steps, and DFT finished it. No distortion of lower symmetry was looked for, except any that an order of spins or orbitals brings, so the crystal may be unstable against one.", "The values with spin–orbit coupling rest on a further run, with no atom moved. All the others leave it out.", "The hull is built from a list of measured and predicted phases of these elements, in the same method. Most of those were relaxed by a learned potential and then loosely by DFT, which in a few left the potential's cell as it was.", "In our tests the cohesive energies of 22 transition metals missed by 0.4 eV per atom on average, and a compound carries its elements' errors in proportion.", "The formation energy is relative to fcc Ca, hcp Hf and solid Br₂.", "Our list of phases has no other structure of this formula, so none was compared.", "The gap of a halide in r²SCAN+rVV10 is typically 25 to 35% too narrow, by our tests."], "structure": {"cell": {"a": 6.662, "c": 7.069}, "sites": [["Ca", "1a", 0, 0, 0], ["Hf", "1b", 0, 0, 0.5], ["Br", "6k", 0.3165, 0, 0.2803]], "relaxed_in": "r²SCAN+rVV10", "before_relaxation": {"source": "a calculated one, made by putting other elements into a structure from the Materials Project or the Crystallography Open Database and relaxing it with the learned potential PET-OMat", "space_group": "P-31m", "cell": {"a": 7.229, "c": 7.203}, "sites": [["Ca", "1a", 0, 0, 0], ["Hf", "1b", 0, 0, 0.5], ["Br", "6k", 0.2924, 0, 0.2824]]}}, "values": {"formation_energy_eV_per_atom": -1.801, "energy_above_hull_meV_per_atom": 43, "cohesive_energy_eV_per_atom": 4.02, "band_gap_eV": 2.98, "gap_is_direct": true, "least_direct_gap_eV": 2.98, "density_g_per_cm3": 4.27, "volume_Å3_per_atom": 33.96, "magnetic_order": "none", "formation_energy_with_spin_orbit_eV_per_atom": -1.797, "band_gap_with_spin_orbit_eV": 2.9, "least_direct_gap_with_spin_orbit_eV": 2.96, "dimensions_of_bonding": 1, "is_polar": false, "nearest_neighbours_Å": {"Hf–Br": 2.62, "Ca–Br": 2.89}, "neighbours": {"Ca": "6 Br at 2.89 Å [CaBr₆ octahedron, angles 78 to 102°]", "Hf": "6 Br at 2.62 Å [HfBr₆ octahedron]", "Br": "1 Hf at 2.62 Å and 1 Ca at 2.89 Å"}, "shortest_distances_of_other_pairs_Å": {"Ca–Hf": 3.53}, "lowest_mixture_of_other_formulas": [{"formula": "HfBr4", "space_group": "C2/c", "share_of_atoms": 0.625, "formation_energy_eV_per_atom": -1.57, "structure_is_by_analogy": true}, {"formula": "CaBr2", "space_group": "R-3m", "share_of_atoms": 0.375, "formation_energy_eV_per_atom": -2.298, "structure_is_from": "Alexandria"}], "energy_above_that_mixture_meV_per_atom": 43}, "notes_on_the_results": {"notes": ["Through its 6 Br, Ca shares faces with 2 Hf. Through its 6 Br, Hf shares faces with 2 Ca.", "The strongest bonds, judged by their lengths, form chains, and the shortest contact between those is Br–Br at 3.95 Å.", "The CaBr₂ in the mixture lies 7 meV per atom below a measured form, which is in space group Pnnm (COD 4031227).", "No moments survive from a start with parallel spins.", "The band gap is direct, at a point near k = (0.33, 0.33, 0.01). Here k is in the reciprocal axes of the conventional cell."]}, "run_times": {"relaxation_and_ground_state": ["r²SCAN+rVV10 single point, 2 runs (8 atoms): 9 s (3×3×3 k-mesh) and 14 s (4×4×4 k-mesh, spin-polarised) on 4 vCPUs (Intel Xeon).", "r²SCAN+rVV10 relaxation (8 atoms, 4×4×4 k-mesh, 6 steps): 17 s on 4 vCPUs (Intel Xeon).", "r²SCAN+rVV10 relaxation (8 atoms, 150 k-points, 2 steps): 7 s on 16 vCPUs (Intel Xeon).", "r²SCAN+rVV10 single point with band energies, 3 runs (8 atoms, 4×4×4 k-mesh): from 13 s (bands at 14 k-points) to 19 s (bands at 56 k-points) on 4 vCPUs (Intel Xeon), summing to 45 s.", "r²SCAN+rVV10+SOC single point with band energies (8 atoms, 3×3×3 k-mesh, bands at 9 k-points): 6 s on 16 vCPUs (Intel Xeon).", "Together these used 9.1 vCPU-minutes."]}}